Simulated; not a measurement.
{"formula": "LaAu4In5", "space_group": "C2/m", "property": "Mössbauer parameters", "of": {"nucleus": "197Au"}, "method": {"name": "r²SCAN", "program": "dft", "known_error": "Those of linear gold(I) were 11 to 38% too small, and those of square-planar gold(III) up to 1.9 mm/s off, most of all where the measured one is near zero."}, "notes": ["Spin–orbit coupling is left out, which can move the gradients at and beside Au and In. In our tests it moved some heavy elements' by next to nothing, and Bi's in Bi₂Se₃ by over half.", "Where the asymmetry is near 1, the signs and Vzz's axis say little.", "The line was fitted to shifts from −1.47 to +2.45 mm/s, so one outside that range may be further off."], "structure": {"cell": {"a": 15.182, "b": 4.621, "c": 7.254, "beta": 103.18}, "sites": [["La", "2a", 0, 0, 0], ["Au", "4i", 0.2008, 0, 0.2438], ["Au", "4i", 0.461, 0, 0.2834], ["In", "2c", 0, 0, 0.5], ["In", "4i", 0.3166, 0, 0.9895], ["In", "4i", 0.3437, 0, 0.5663]], "relaxed_in": "r²SCAN", "starting_structure": "a calculated one from the Alexandria database"}, "values": {"sites": {"Au1": {"isomer_shift_mm_per_s": null, "quadrupole_splitting_mm_per_s": 1.5, "Vzz_1e21_V_per_m2": 13.9, "asymmetry": 0.32, "Vzz_axis": "at 44° to its shortest bond (to In)"}, "Au2": {"isomer_shift_mm_per_s": null, "quadrupole_splitting_mm_per_s": -1.55, "Vzz_1e21_V_per_m2": -12.8, "asymmetry": 0.94, "Vzz_axis": "at 20° to its shortest bond (to In)"}}}, "ground_state": {"method": "r²SCAN", "program": "dft", "energy_above_hull_meV_per_atom": 75, "magnetic_order": "none"}, "notes_on_the_results": {"notes": ["The parameters are for atoms at rest. Velocities are for the γ ray of 77.3 keV. The splitting has the sign of eQVzz, for the ground level's tabulated quadrupole moment Q of +547 mb (Stone, IAEA, INDC(NDS)-0833, 2021). A site's number counts its element's sites in the structure's order.", "At Au1 the isomer shift comes out as +4.59 mm/s.", "At Au2 the isomer shift comes out as +4.69 mm/s.", "By Löwdin's projections in the DFT code, Au1's d orbitals hold 9.62 electrons, and dxy + dx²−y² − (dxz + dyz)/2 − dz² is −0.02, with z along the axis of Vzz; Au2's d orbitals hold 9.62 electrons, and dxy + dx²−y² − (dxz + dyz)/2 − dz² is +0.02, with z along the axis of Vzz. These counts move charge from anions to cations, so they compare only between sites with like neighbours, and to about 0.03 electron. A positive imbalance makes Vzz more positive, but uneven p orbitals, which aren't counted, often outweigh it.", "The isomer shift is against a source in Pt, from the density at the nucleus by a straight line that is fitted to the measured shifts of 12 sites. It misses those by nearly a fifth of their range, so the shift isn't given as a value."]}, "run_times": {"this_property": ["r²SCAN single point with electric field gradients (10 atoms, 1,800 k-points): 65 s on 16 vCPUs (Intel Xeon).", "r²SCAN single point with electric field gradients on a coarser k-mesh as a check (10 atoms, 960 k-points): 21 s on 16 vCPUs (Intel Xeon).", "r²SCAN single point (10 atoms, 392 k-points): 16 s on 16 vCPUs (AMD EPYC).", "Together these used 27 vCPU-minutes."]}}